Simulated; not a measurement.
{"formula": "La8RhAl2", "space_group": "Immm", "property": "relaxed structure and formation energy", "method": {"name": "r²SCAN", "program": "dft", "known_error": "On alloys and other crystals with few anions or none in our tests, it missed measured formation enthalpies by 0.05 eV per atom and volumes by 1.5% on average. Its competing phases and elements may have used any of our builds. Put on one zero, their energies agreed within 0.13 meV per atom in nine of ten, but about one magnetic run in fifty ended in another state."}, "notes": ["A learned potential took the relaxation's first steps, and DFT finished it. No distortion of lower symmetry was looked for, except any that an order of spins or orbitals brings, so the crystal may be unstable against one.", "The hull is built from a list of measured and predicted phases of these elements, in the same method. Most of those were relaxed by a learned potential and then loosely by DFT, which in a few left the potential's cell as it was.", "In our tests the cohesive energies of 22 transition metals missed by 0.4 eV per atom on average, and a compound carries its elements' errors in proportion.", "The states at the Fermi level are averaged over about 0.1 eV.", "A label such as La1 counts that element's sites, in the structure's order.", "The formation energy is relative to double hcp La, fcc Rh and fcc Al.", "Our list of phases has no other structure of this formula, so none was compared."], "structure": {"cell": {"a": 5.547, "b": 7.119, "c": 16.703}, "sites": [["La", "4g", 0, 0.2702, 0], ["La", "4i", 0, 0, 0.2008], ["La", "8l", 0, 0.237, 0.3712], ["Rh", "2b", 0, 0.5, 0.5], ["Al", "4j", 0.5, 0, 0.3149]], "relaxed_in": "r²SCAN", "before_relaxation": {"source": "a calculated one from the Alexandria database", "space_group": "Immm", "cell": {"a": 5.546, "b": 7.127, "c": 16.685}, "sites": [["La", "4g", 0, 0.2692, 0], ["La", "4i", 0, 0, 0.1993], ["La", "8l", 0, 0.2378, 0.3696], ["Rh", "2b", 0, 0.5, 0.5], ["Al", "4j", 0.5, 0, 0.3146]]}}, "values": {"formation_energy_eV_per_atom": -0.31, "energy_above_hull_meV_per_atom": 50, "cohesive_energy_eV_per_atom": 4.32, "band_gap_eV": 0.0, "states_at_fermi_level_per_eV_per_atom": 0.98, "unenhanced_sommerfeld_coefficient_mJ_per_K2_per_mol_of_atoms": 2.31, "density_g_per_cm3": 6.38, "volume_Å3_per_atom": 29.98, "magnetic_order": "none", "dimensions_of_bonding": 3, "is_polar": false, "nearest_neighbours_Å": {"La–Rh": 2.85, "La–La": 3.27, "La–Al": 3.37}, "neighbours": {"La1": "8 La at 3.27 to 3.87 Å, 2 Rh at 3.38 Å and 2 Al at 3.50 Å", "La2": "8 La (2 at 3.31, 4 at 3.56 and 2 at 3.87 Å) and 4 Al (2 at 3.37 and 2 at 3.57 Å)", "La3": "1 Rh at 2.85 Å, 7 La at 3.31 to 3.74 Å and 3 Al (2 at 3.38 and 1 at 3.63 Å)", "Rh": "8 La (4 at 2.85 and 4 at 3.38 Å) [distorted cube]", "Al": "12 La at 3.37 to 3.63 Å [anticuboctahedron]"}, "lowest_mixture_of_other_formulas": [{"formula": "La3Al", "space_group": "P6_3/mmc", "share_of_atoms": 0.667, "formation_energy_eV_per_atom": -0.259, "structure_is_from": "the Materials Project"}, {"formula": "La7Rh3", "space_group": "P6_3mc", "share_of_atoms": 0.303, "formation_energy_eV_per_atom": -0.572, "structure_is_from": "the Materials Project"}, {"formula": "LaAl", "space_group": "Cmcm", "share_of_atoms": 0.03, "formation_energy_eV_per_atom": -0.466, "structure_is_from": "the Materials Project"}], "energy_above_that_mixture_meV_per_atom": 50}, "notes_on_the_results": {"notes": ["No lower state came from starting with parallel or opposed spins."]}, "run_times": {"relaxation_and_ground_state": ["The learned potential PET-MAD, first guess at the structure, which DFT may not use (11 atoms): 16 s on 4 vCPUs (AMD EPYC).", "r²SCAN single point, 11 runs (11 atoms): from 16 s (120 k-points, light settings) to 49 s (120 k-points, spin-polarised, light settings) on 4 vCPUs (AMD EPYC), summing to 6.3 min.", "r²SCAN single point, 7 runs: from 14 s (11 atoms, 320 k-points) to 47 s (22 atoms, 64 k-points, spin-polarised, light settings) on 16 vCPUs (AMD EPYC), summing to 3.5 min.", "r²SCAN relaxation (11 atoms, 128 k-points, 7 steps): 17 s on 16 vCPUs (AMD EPYC).", "r²SCAN single point with band energies (11 atoms, 144 k-points, bands at 136 k-points): 47 s on 16 vCPUs (Intel Xeon).", "Together these used 1.7 vCPU-hours."]}}